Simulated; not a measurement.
{"formula": "Bi2Ti2O7", "space_group": "C2/m", "property": "point defect", "of": {"defect": "Pb on Bi's site"}, "method": {"name": "r²SCAN supercell at one k-point, searched from several starting structures in PBEsol, corrected for its size, and set against HSE06's band edges", "program": "VASP 6.6.1, with our DFT code for the band edges and the permittivity, and pydefect 0.10.1 for the correction", "known_error": "Twenty-four acceptors' levels were 0.26 eV from measured ones on average, and mostly too deep; formation energies were 0.5 eV off for Schottky and Frenkel pairs, nearly all in halides, and a like calculation of neutral oxygen vacancies was 0.8 eV off."}, "notes": ["Charges from +1 to −1 were calculated, in a supercell of 66 atoms whose images lie 9.7 Å apart. There, at one mean-value k-point, away from Γ, VASP relaxed nine defect structures with PBEsol, and then, with r²SCAN, the best at each charge that the defect held. A relaxation stops, often at its first step in the second functional, once it is predicted to gain under 4 meV more in the first or 8 meV in the second, and that gain is counted. One that runs out of steps may have up to 50 meV left. The size correction (after Kumagai and Oba) uses a static permittivity of 14 to 42 by axis.", "Spin–orbit coupling is left out, and could move a level in the 6p shell of Pb by half an eV or more, though hardly one in its 6s shell.", "Only the nearest neighbours are listed, so longer bonds may be left out. In such a compound of Bi and Ti, HSE06's gap may be too wide as well as too narrow, and the levels' depths err with it. The edges' error also passes into the formation energies of charged states, and of those with a shallow or localised carrier.", "The remaining notes are on the crystal's structure and ground state.", "With spin–orbit coupling a gap in r²SCAN is usually too narrow, so it needn't be nearer the real one than the gap without."], "caution": "Some of these results are doubtful; see the notes after them.", "structure": {"cell": {"a": 7.598, "b": 8.203, "c": 5.18, "beta": 96.2}, "sites": [["Bi", "4g", 0, 0.2845, 0], ["Ti", "4i", 0.2391, 0, 0.4594], ["O", "2c", 0, 0, 0.5], ["O", "4i", 0.3922, 0, 0.7719], ["O", "8j", 0.2254, 0.3279, 0.7408]], "relaxed_in": "r²SCAN", "starting_structure": "a calculated one from the Alexandria database"}, "values": {"host_band_gap_eV": 3.86, "stable_charges": [1, -1], "transition_levels": [{"charges": "+1/-1", "above_valence_band_eV": 1.04, "below_conduction_band_eV": 2.82}], "formation_energy_with_fermi_level_at_valence_band_top_eV": {"+1": -0.1, "-1": 1.98}, "formation_energy_with_fermi_level_in_mid_gap_eV": 0.05, "growth_for_these_energies": {"favours_the_defect": "most", "chemical_potentials_from_elements_at_0_K_eV": {"Pb": -1.63, "Bi": -1.72}, "in_equilibrium_with": ["the phases into which the crystal would decompose, in its place", "O₂ gas at 1000 K and 1 bar", "solid Bi₄Ti₃O₁₂ from the Materials Project", "solid Bi₂Ti₄O₁₁ from the Materials Project", "solid PbTi₃O₇ from the Materials Project"]}}, "ground_state": {"method": "r²SCAN", "program": "our DFT code", "energy_above_hull_meV_per_atom": 47, "magnetic_order": "none"}, "notes_on_the_results": {"notes": ["Aligned by the mean electrostatic potential, HSE06's valence-band top lies 0.40 eV below r²SCAN's, and its conduction-band bottom 0.36 eV above r²SCAN's, whose gap is 3.10 eV with the supercell's settings. These values leave out spin–orbit coupling, which narrows the ground state's gap by 0.32 eV. Unless it is said below, a deep level stays put while those edges move, so its depth changes by that edge's shift.", "The level (+1/−1) takes more than one electron at once (negative U), and there the charge 0 lies 0.25 eV higher with its hole self-trapped (and its self-interaction taken out).", "At a charge of −1, it has 6 O at 2.41 to 2.62 Å, where Bi had 6 O at 2.23 to 2.53 Å. At a charge of +1, it has 6 O at 2.18 to 2.22 Å, where Bi had 6 O at 2.23 to 2.53 Å.", "These energies put the crystal 47 meV per atom above its competing phases of other formulas, so it is taken as level with them, which narrows the chemical potentials' range or fixes them.", "The following capture's numbers are only for information, and aren't settled, since one of its two states is never stable. At a charge of 0 the defect can capture an electron from the conduction-band bottom, which frees 3.07 eV. The atoms then move, by 3.6 amu^½ Å in mass-weighted distance, and give 0.98 eV to phonons, so the emission peaks at 2.09 eV. Of that relaxation, 0.29 eV is the correction for the cell's size, mostly for the ions' polarisation beyond it. The motion and its forces are only those within the cell. By the forces that set off that motion, the phonons' mean energy is 61 meV, and so the Huang–Rhys factor is 16. That makes the band 0.58 eV wide at half its height in the cold, and 0.63 eV at 300 K. The two states' parabolas cross 1.1 eV up, which is the classical barrier to capture without light. Any error in HSE06's gap passes into these energies. This capture is at the level (0/−1), 0.79 eV above the valence-band top and 3.07 eV below the conduction-band bottom. That isn't among the levels above, since the state at a charge of 0 misses being stable by 0.25 eV where it comes nearest. In that state the hole traps itself. 32% of its orbital is on one Pb, with 37% in all on four O nearby. The Pb's 6 bonds to O, of 2.41 to 2.62 Å, shorten by between 0.11 and 0.18 Å.", "With the Fermi level at the valence-band top, the formation energy is 1.19 eV at a charge of 0. By these runs that charge is never stable.", "O₂ is taken as no richer than at 1000 K and 1 bar, and all else is at 0 K. With the Fermi level less than 0.10 eV above the valence-band top, or less than 1.88 eV below the conduction-band bottom, its energy is below zero, so it would form until it had pushed the Fermi level back.", "The remaining notes are on the crystal's structure and ground state.", "Another structure of this formula, one from the Materials Project in space group Pna2_1, lies 29 meV per atom below the crystal.", "Without spin–orbit coupling, a wide gap in r²SCAN of an oxide of Bi is typically within about 10% of the measured edge of absorption."]}, "run_times": {"this_property": ["Our DFT code, r²SCAN single point (11 atoms, 54 k-points): 7 s on 4 vCPUs (AMD EPYC).", "Our DFT code, HSE06 single point with band energies (11 atoms, 36 k-points, bands at 4 k-points): 45 s on 16 vCPUs (AMD EPYC).", "Our DFT code, r²SCAN single point with band energies (11 atoms, 128 k-points, bands at 4 k-points): 8 s on 4 vCPUs (AMD EPYC).", "Our DFT code, r²SCAN DFPT Γ-point phonons, permittivity and Born charges with their ground state (11 atoms, 54 k-points, further k-points of its own for the field's response): 20 s on 16 vCPUs (AMD EPYC).", "pydefect, finite-size charge corrections, 15 runs: 2 to 3 s each on 4 vCPUs (AMD EPYC), summing to 31 s.", "Its runs, timed or not, include those on the perfect crystal, and any on an element, but not those behind its hull of competing phases."]}}